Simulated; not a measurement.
{"formula": "Zr3MnCo7Ir", "space_group": "R3m", "property": "electric field gradients and quadrupole couplings", "method": {"name": "r²SCAN", "program": "dft", "known_error": "These runs use the DFT code's usual PAW data, as the ground state did."}, "notes": ["The gradients are for atoms at rest. Vzz is the tensor's principal value of largest size. A coupling is the size of eQVzz/h, for the isotope's tabulated quadrupole moment Q (Stone, IAEA, INDC(NDS)-0833, 2021). A site's number counts its element's sites in the structure's order.", "Spin–orbit coupling is left out, which can move the gradients at and beside Ir. In our tests it moved some heavy elements' by next to nothing, and Bi's in Bi₂Se₃ by over half.", "The gradients are those of the magnetic state, whose order, uneven filling of the orbitals or slight distortion can give a site a gradient or an asymmetry that the structure's symmetry forbids. Where it makes a site's atoms differ, the largest is given. An NQR line leaves out the hyperfine field of that order, which would split it.", "The remaining notes are on the crystal's structure and ground state.", "r²SCAN puts the magnetic metals Cr, Fe and Co too low in energy beside many of their compounds, so one that has been made can seem unstable, most of all where that element is among its competing phases.", "r²SCAN can give a metal moments that are too large, or that the real one lacks, and can choose the wrong order."], "structure": {"cell": {"a": 4.865, "c": 24.43}, "sites": [["Zr", "3a", 0, 0, 0], ["Zr", "3a", 0, 0, 0.1276], ["Zr", "3a", 0, 0, 0.5098], ["Mn", "3a", 0, 0, 0.6297], ["Co", "3a", 0, 0, 0.8171], ["Co", "9b", 0.1652, 0.8348, 0.8987], ["Co", "9b", 0.1682, 0.8318, 0.4025], ["Ir", "3a", 0, 0, 0.3171]], "relaxed_in": "r²SCAN", "starting_structure": "a calculated one, made by putting other elements into a structure from the Materials Project or the Crystallography Open Database and relaxing it with the learned potential PET-OMat"}, "values": {"sites": {"Zr1": {"Vzz_1e21_V_per_m2": 2.21, "asymmetry": 0.0, "isotope": "91Zr", "quadrupole_coupling_size_MHz": 9.4, "highest_NQR_line_MHz": 2.82}, "Zr2": {"Vzz_1e21_V_per_m2": -0.48, "asymmetry": 0.0, "isotope": "91Zr", "quadrupole_coupling_size_MHz": 2.04, "highest_NQR_line_MHz": 0.612}, "Zr3": {"Vzz_1e21_V_per_m2": 0.17, "asymmetry": 0.0, "isotope": "91Zr", "quadrupole_coupling_size_MHz": 0.707, "highest_NQR_line_MHz": 0.212}, "Mn": {"Vzz_1e21_V_per_m2": 1.2, "asymmetry": 0.0, "isotope": "55Mn", "quadrupole_coupling_size_MHz": 9.59, "highest_NQR_line_MHz": 2.88}, "Co1": {"Vzz_1e21_V_per_m2": -5.1, "asymmetry": 0.0, "isotope": "59Co", "quadrupole_coupling_size_MHz": 51.8, "highest_NQR_line_MHz": 11.1}, "Co2": {"Vzz_1e21_V_per_m2": -5.46, "asymmetry": 0.34, "isotope": "59Co", "quadrupole_coupling_size_MHz": 55.5, "highest_NQR_line_MHz": 11.7}, "Co3": {"Vzz_1e21_V_per_m2": -5.36, "asymmetry": 0.09, "isotope": "59Co", "quadrupole_coupling_size_MHz": 54.5, "highest_NQR_line_MHz": 11.7}, "Ir": {"Vzz_1e21_V_per_m2": -14.4, "asymmetry": 0.0, "Vzz_axis": "along c", "isotope": "191Ir", "quadrupole_coupling_size_MHz": 283, "highest_NQR_line_MHz": 142}}}, "ground_state": {"method": "r²SCAN", "program": "dft", "energy_above_hull_meV_per_atom": 52, "magnetic_order": "ferromagnetic"}, "notes_on_the_results": {"notes": ["By Löwdin's projections in the DFT code, Ir's d orbitals hold 8.08 electrons, and dxy + dx²−y² − (dxz + dyz)/2 − dz² is +0.08, with z along the axis of Vzz. These counts move charge from anions to cations, so they compare only between sites with like neighbours, and to about 0.03 electron. A positive imbalance makes Vzz more positive, but uneven p orbitals, which aren't counted, often outweigh it.", "The gradient at Ir is less sure than the known error says.", "At Zr1, Zr2, Zr3, Mn, Co1, Co2 and Co3, a coarser mesh of k-points may change the gradient by up to a quarter, or by 0.04 × 10²¹ V/m² where it is small."]}, "run_times": {"this_property": ["r²SCAN single point with electric field gradients (12 atoms, 1,323 k-points, spin-polarised): 6.4 min on 16 vCPUs (Intel Xeon).", "r²SCAN single point with electric field gradients on a coarser k-mesh as a check (12 atoms, 500 k-points, spin-polarised): 2.6 min on 4 vCPUs (Intel Xeon).", "r²SCAN single point (12 atoms, 578 k-points, spin-polarised): 70 s on 16 vCPUs (AMD EPYC).", "Together these used 2.2 vCPU-hours."]}}